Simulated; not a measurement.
{"formula": "Rb3Mg2PuCl9", "space_group": "P-3m1", "property": "Bader charges", "method": {"name": "r²SCAN+U (U = 1 eV on Pu), with Bader's analysis of the density", "program": "our DFT code", "known_error": "In our tests on over 100 crystals, our DFT code's and VASP's mean charges of an element differed by 0.01 e in the median, and by about 0.3 e at most, in perchlorates, where our DFT code's match a calculation with all the electrons."}, "notes": ["A Bader charge is not an oxidation state: in a salt it's usually smaller, and in an alloy it also counts how the atoms share the space.", "Our own script averages the atoms' charges, and gives any maximum of the density on a bond between two like atoms of a non-metal or metalloid to those atoms.", "The values leave out spin–orbit coupling.", "The remaining notes are on the crystal's structure and ground state.", "In our tests, r²SCAN+U put plutonium's dihalides, Pu₂Cl₅ and Pu₂Br₅ 40 to 110 meV per atom below mixtures of the metal and the trihalide. That is doubtful, since a study of the phase diagram of Pu and PuCl₃ found no lower chloride (Los Alamos report LADC-5728).", "The ground state's two gaps alone don't show whether spin–orbit coupling has inverted the bands.", "With spin–orbit coupling a gap in r²SCAN+U is usually too narrow, unless the bands are inverted, so it needn't be nearer the real one than the gap without.", "r²SCAN+U can choose the wrong magnetic order, or give one to a crystal that really has none."], "caution": "The crystal's structure or ground state is in some doubt; see the notes after the results.", "structure": {"cell": {"a": 7.315, "c": 9.158}, "sites": [["Rb", "1a", 0, 0, 0], ["Rb", "2d", "1/3", "2/3", 0.3134], ["Mg", "2d", "1/3", "2/3", 0.8462], ["Pu", "1b", 0, 0, 0.5], ["Cl", "3e", 0.5, 0, 0], ["Cl", "6i", 0.1753, 0.8247, 0.6874]], "relaxed_in": "r²SCAN+U (U = 1 eV on Pu)", "starting_structure": "a calculated one from the Alexandria database"}, "values": {"mean_charges_e": {"Rb": 0.89, "Mg": 1.75, "Pu": 1.56, "Cl": -0.86}, "mean_basin_volumes_Å3": {"Rb": 30.0, "Mg": 5.5, "Pu": 23.0, "Cl": 33.3}}, "ground_state": {"method": "r²SCAN+U", "program": "our DFT code", "energy_above_hull_meV_per_atom": 32, "magnetic_order": "ferromagnetic", "kind_of_order_is_decided_in_this_method": false}, "notes_on_the_results": {"notes": ["The remaining notes are on the crystal's structure and ground state.", "The ground state's moments on plutonium are the spins alone, without the orbital moments that spin–orbit coupling brings. The real moments on plutonium, and their order, may be quite different, or they may vanish.", "The magnetic order is undecided, since the lowest states are too close to rank with confidence. The spins lie 7.3 Å or more apart and hardly couple, so they would be paramagnetic at all but the lowest temperatures.", "The gap depends on the order: in r²SCAN+U and on the same k-points, another state, with opposed spins and no net moment, has a gap that is 0.08 eV wider.", "An order of the f orbitals shifts atoms by up to 0.01 Å, which is averaged out in the structure that is given."]}, "run_times": {"this_property": ["Our DFT code, r²SCAN+U single point with Bader charges (15 atoms, 84 k-points, spin-polarised): 39 s on 16 vCPUs (Intel Xeon)."]}}